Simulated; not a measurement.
{"formula": "Cu3(TeO3)2Cl2", "space_group": "C2/m", "property": "magnetic ground state among collinear orders", "method": {"name": "r²SCAN+U+rVV10 (U = 3 eV on Cu)", "program": "dft", "known_error": "It can choose the wrong order, or give one to a crystal that really has none, and on three antiferromagnets of divalent Cu in our tests, r²SCAN with a U made the strongest coupling 1.3 to 1.9 times the measured one. Its competing phases and elements may have used any of our builds. Put on one zero, their energies agreed within 0.13 meV per atom in nine of ten, but about one magnetic run in fifty ended in another state."}, "notes": ["The moments are spins alone, and a site's is that within a sphere whose radius is about 0.4 of its atom's shortest bond.", "A label such as Cu1 counts that element's sites, in the structure's order.", "The values with spin–orbit coupling rest on a further run, with no atom moved and the spins started along c. All the others leave it out.", "In our tests on ten oxides and oxychlorides of divalent Cu, the gap in r²SCAN with a U missed measured ones by 0.4 eV on average, and was from 1.0 too narrow to 0.4 too wide."], "caution": "Some of these results are doubtful; see the notes after them.", "structure": {"cell": {"a": 9.268, "b": 6.249, "c": 7.813, "beta": 108.12}, "sites": [["Cu", "2a", 0, 0, 0], ["Cu", "4i", 0.4169, 0, 0.1483], ["Te", "4i", 0.1619, 0, 0.7252], ["Cl", "4i", 0.291, 0, 0.3596], ["O", "4i", 0.3611, 0, 0.8681], ["O", "8j", 0.0814, 0.1958, 0.8598]], "relaxed_in": "r²SCAN+U+rVV10 (U = 3 eV on Cu)", "starting_structure": "a calculated one, made by putting other elements into a structure from the Materials Project or the Crystallography Open Database and relaxing it with the learned potential PET-OMat"}, "values": {"magnetic_order": "antiferromagnetic", "kind_of_order_is_decided_in_this_method": true, "net_moment_μB_per_formula_unit": 0.0, "site_moments_μB": {"Cu1": [0.67, -0.67], "Cu2": [0.7, -0.7], "Cl": [0.04, -0.04], "O1": [0.05, -0.05]}, "with_spin_orbit": {"sizes_of_spin_moments_μB": {"Cu": 0.69}}, "without_it_on_the_same_k_points": {"sizes_of_spin_moments_μB": {"Cu": 0.69}}, "list_of_orders": [{"order": "the ground state's order (spins opposed in none of the Cu2–Cu2 pairs at 3.14 Å, all of the Cu1–Cu2 pairs at 3.49 Å, none at 3.69 Å and none of the Cu2–Cu2 pairs at 5.23 Å)", "energy_meV_per_magnetic_atom": -48}, {"order": "spins opposed in none of the Cu2–Cu2 pairs at 3.14 Å, all of the Cu1–Cu2 pairs at 3.49 Å, all at 3.69 Å and all of the Cu2–Cu2 pairs at 5.23 Å", "energy_meV_per_magnetic_atom": -47}, {"order": "spins opposed in none of the Cu2–Cu2 pairs at 3.14 Å, all of the Cu1–Cu2 pairs at 3.49 Å, none at 3.69 Å and all of the Cu2–Cu2 pairs at 5.23 Å", "energy_meV_per_magnetic_atom": -47}, {"order": "spins opposed in all of the Cu2–Cu2 pairs at 3.14 Å, half of the Cu1–Cu2 pairs at 3.49 Å, all at 3.69 Å and none of the Cu2–Cu2 pairs at 5.23 Å", "energy_meV_per_magnetic_atom": -33}, {"order": "parallel spins", "energy_meV_per_magnetic_atom": 0}]}, "ground_state": {"method": "r²SCAN+U+rVV10", "program": "dft", "energy_above_hull_meV_per_atom": 21}, "notes_on_the_results": {"notes": ["By their coarse meshes of k-points, the list's energies can be several meV off.", "Spins are parallel out to 3.16 Å, and opposed in all of the Cu1–Cu2 pairs at 3.50 Å and in none at 3.67 Å. The spins form alternating (010) layers, 3.1 Å apart.", "This is the lowest state found from 20 collinear starts. The list's distances and energies, per Cu, are from rougher runs with fewer k-points, on the structure relaxed from parallel spins. With the two compared states relaxed and with the full k-points, this state lies 50 meV per Cu below parallel spins. The list leaves out further states, from −46 up.", "The electrons with a U may settle in several states, and this is the lowest that a search found in this cell."]}}